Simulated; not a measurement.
{"formula": "C24H24Cl6Cu2N4O8", "space_group": "P-1", "property": "magnetic ground state among collinear orders", "method": {"name": "r²SCAN+rVV10", "program": "dft", "known_error": "On insulators without a U in our tests, it told rightly whether a magnet has a net moment or is an antiferromagnet in 124 of 135, missed measured ordered moments by 0.4 μB on average, and gave an order to 9 of 22 that really have none. Its competing phases and elements may have used one too. Put on one zero, their energies agreed within 0.13 meV per atom in nine of ten, but about one magnetic run in fifty ended in another state."}, "notes": ["The moments are spins alone, and a site's is that within a sphere whose radius is about 0.4 of its atom's shortest bond.", "A label such as O1 counts that element's sites, in the structure's order.", "Without a U, the gap in r²SCAN+rVV10 of a compound with moments on an open d shell can be several times too narrow."], "caution": "Some of these results are doubtful; see the notes after them.", "structure": {"cell": {"a": 7.467, "b": 7.776, "c": 13.638, "alpha": 103.65, "beta": 103.55, "gamma": 89.07}, "sites": [["N", "2i", 0.1182, 0.2871, 0.2108], ["N", "2i", 0.1284, 0.2898, 0.3098], ["H", "2i", -0.0033, 0.7503, 0.5793], ["H", "2i", 0.0358, 0.7703, 0.9383], ["H", "2i", 0.0829, 0.3823, 0.6714], ["H", "2i", 0.0987, 0.9294, 0.437], ["H", "2i", 0.1853, 0.053, 0.025], ["H", "2i", 0.211, 1.0183, 0.5705], ["H", "2i", 0.2716, 0.2576, 0.7163], ["H", "2i", 0.2666, 0.4808, 0.7809], ["H", "2i", 0.2939, 0.8775, 0.7077], ["H", "2i", 0.2619, 0.575, 0.2238], ["H", "2i", 0.317, 0.0437, 0.4727], ["H", "2i", 0.4499, 0.1894, 0.1647], ["Cu", "2i", 0.3748, 0.4165, 0.4234], ["C", "2i", 0.0164, 0.7648, 0.6622], ["C", "2i", 0.0342, 0.778, 0.8597], ["C", "2i", 0.1788, 0.8344, 0.7332], ["C", "2i", 0.1886, 0.8469, 0.8375], ["C", "2i", 0.231, 0.3886, 0.705], ["C", "2i", 0.2302, 0.9535, 0.4938], ["C", "2i", 0.2519, 0.6753, 0.1793], ["C", "2i", 0.3235, 0.0287, 0.0144], ["C", "2i", 0.3271, 0.7839, 0.4968], ["C", "2i", 0.3351, 0.4364, 0.6325], ["C", "2i", 0.3487, 0.9244, 0.9203], ["C", "2i", 0.4727, 0.1044, 0.0936], ["O", "2i", 0.2585, 0.6467, 0.4288], ["O", "2i", 0.2656, 0.3806, 0.5364], ["O", "2i", 0.473, 0.7912, 0.5678], ["O", "2i", 0.4853, 0.5264, 0.6719], ["Cl", "2i", 0.0146, 0.7021, 0.1263], ["Cl", "2i", 0.3666, 0.5982, 0.078], ["Cl", "2i", 0.3555, 0.8763, 0.2628]], "relaxed_in": "r²SCAN+rVV10", "starting_structure": "a measured one from the Crystallography Open Database"}, "values": {"magnetic_order": "antiferromagnetic", "kind_of_order_is_decided_in_this_method": true, "net_moment_μB_per_formula_unit": 0.0, "site_moments_μB": {"Cu": [0.67, -0.67], "O1": [0.05, -0.05], "O2": [0.05, -0.05], "O3": [0.05, -0.05], "O4": [0.06, -0.06]}, "list_of_orders": [{"order": "spins opposed in all of the Cu–Cu pairs at 2.54 Å, none at 6.43 Å, all at 7.35 Å and all at 11.93 Å", "energy_meV_per_magnetic_atom": -25}, {"order": "spins opposed in all of the Cu–Cu pairs at 2.54 Å, none at 6.43 Å, all at 7.35 Å and none at 11.93 Å", "energy_meV_per_magnetic_atom": -25}, {"order": "spins opposed in all of the Cu–Cu pairs at 2.54 Å, none at 6.43 Å, none at 7.35 Å and all at 11.93 Å", "energy_meV_per_magnetic_atom": -25}, {"order": "spins opposed in all of the Cu–Cu pairs at 2.54 Å, none at 6.43 Å, none at 7.35 Å and none at 11.93 Å", "energy_meV_per_magnetic_atom": -25}, {"order": "the ground state's order (spins opposed in all of the Cu–Cu pairs at 2.54 Å, all at 6.43 Å, all at 7.35 Å and all at 11.93 Å)", "energy_meV_per_magnetic_atom": -25}, {"order": "parallel spins", "energy_meV_per_magnetic_atom": 0}]}, "ground_state": {"method": "r²SCAN+rVV10", "program": "dft", "energy_above_hull_meV_per_atom": 301}, "notes_on_the_results": {"notes": ["By their coarse meshes of k-points, the list's energies can be several meV off.", "Its volume ends 6% smaller than in the measured structure from which it began. The calculation leaves out thermal and zero-point expansion.", "Spins are opposed in all of the Cu–Cu pairs at 2.55 Å. The spins form alternating (101) layers, 2.3 to 3.4 Å apart.", "This is the lowest state found from 17 collinear starts. The list's distances and energies, per Cu, are from rougher runs with fewer k-points, on the structure relaxed from parallel spins. With the two compared states relaxed and with the full k-points, this state lies 25 meV per Cu below parallel spins. The list leaves out further states, from −25 up."]}}